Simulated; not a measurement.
{"formula": "C11H13CuN5O4", "space_group": "P-1", "property": "effective masses", "method": {"name": "r²SCAN+rVV10 without spin–orbit coupling or phonons, as the bare bands' conductivity masses, averaged over each edge's carriers at 300 K", "program": "The DFT code and BoltzTraP2 26.3.1"}, "notes": ["A carrier's mass is the harmonic mean over directions.", "The distance to the next band is the least at one k-point, among the states within 0.1 eV of the edge.", "The moments are held in their order, which a real crystal may have lost at 300 K. Another order, even of nearly the same energy, can halve or double a heavy mass.", "Values are capped at 50 mₑ. A heavier mass is only rough, and the interpolation's noise can make it far too light.", "Coordinates of k are in the reciprocal axes of the conventional cell.", "The remaining notes are on the crystal's structure and ground state.", "r²SCAN binds monovalent Cu in oxides too weakly against divalent Cu and the metal, by about 0.1 eV for each Cu atom in our test against measurement. So it makes Cu₂O unstable against CuO and Cu, though the real one is stable.", "Without a U, the gap in r²SCAN+rVV10 of a compound with moments on an open d shell can be several times too narrow.", "r²SCAN+rVV10 can choose the wrong magnetic order, or give one to a crystal that really has none."], "caution": "Some of these results are doubtful; see the notes after them.", "values": {"electron_mass_mₑ": "over 50", "electron_masses_by_direction_mₑ": {"at 6° from the normal to the bc plane": 28, "along b": "over 50", "normal to the ab plane": "over 50"}, "electron_density_of_states_mass_mₑ": 15, "effective_density_of_conduction_states_at_300_K_per_cm3": 1.4e+21, "conduction_bottom_at": "zone-boundary point k = (0.5, 0.5, 0.5)", "distance_to_the_next_conduction_band_of_its_spin_eV": 1.82, "hole_mass_mₑ": "over 50", "hole_masses_by_direction_mₑ": {"at 16° from the normal to the ac plane": 34, "at 16° from a": "over 50", "at 16° from c": "over 50"}, "hole_density_of_states_mass_mₑ": 17, "effective_density_of_valence_states_at_300_K_per_cm3": 1.8e+21, "valence_top_at": "near k = (−0.24, 0.23, 0.53)", "distance_to_the_next_valence_band_of_its_spin_eV": 0.03}, "structure": {"cell": {"a": 7.845, "b": 8.466, "c": 10.969, "alpha": 69.05, "beta": 76.42, "gamma": 66.3}, "sites": [["Cu", "2i", 0.0003, 0.361, 0.1015], ["C", "2i", 0.0883, 0.9777, 0.7388], ["C", "2i", 0.1083, 0.8256, 0.4032], ["C", "2i", 0.13, 0.2797, 0.6309], ["C", "2i", 0.1423, 0.9879, 0.3523], ["C", "2i", 0.2137, 0.5722, 0.0981], ["C", "2i", 0.2884, 0.9954, 0.4025], ["C", "2i", 0.2931, 0.3085, 0.8934], ["C", "2i", 0.3313, 0.6998, 0.5337], ["C", "2i", 0.3507, 0.5984, 0.1584], ["C", "2i", 0.3671, 0.7844, 0.1004], ["C", "2i", 0.4832, 0.1999, 0.8409], ["O", "2i", 0.1584, 0.441, 0.1641], ["O", "2i", 0.1657, 0.6772, 0.9875], ["O", "2i", 0.224, 0.4722, 0.8278], ["O", "2i", 0.2229, 0.2302, 0.0027], ["N", "2i", 0.0172, 0.1099, 0.2624], ["N", "2i", 0.04, 0.1492, 0.6562], ["N", "2i", 0.1997, 0.6761, 0.4922], ["N", "2i", 0.3435, 0.1375, 0.363], ["N", "2i", 0.3789, 0.8468, 0.4957], ["H", "2i", 0.1306, 0.3557, 0.5274], ["H", "2i", 0.0569, 0.3739, 0.6886], ["H", "2i", 0.2014, 0.9222, 0.7992], ["H", "2i", 0.2331, 0.8883, 0.1165], ["H", "2i", 0.2742, 0.2075, 0.6538], ["H", "2i", 0.2743, 0.2525, 0.2959], ["H", "2i", 0.3111, 0.5679, 0.2646], ["H", "2i", 0.4093, 0.5863, 0.609], ["H", "2i", 0.401, 0.814, -0.0061], ["H", "2i", 0.4401, 0.1383, 0.4114], ["H", "2i", 0.4862, 0.4926, 0.1453], ["H", "2i", 0.497, 0.0583, 0.8694], ["H", "2i", 0.5005, 0.2524, 0.734]], "relaxed_in": "r²SCAN+rVV10", "starting_structure": "a measured one from the Crystallography Open Database"}, "ground_state": {"method": "r²SCAN+rVV10", "program": "dft", "energy_above_hull_meV_per_atom": 170, "magnetic_order": "antiferromagnetic"}, "notes_on_the_results": {"notes": ["Electrons, whose edge lies at the zone-boundary point k = (0.5, 0.5, 0.5): 28.1 mₑ at 6° from the normal to the bc plane, 85 along b and 50000 normal to the ab plane, with a harmonic mean of 63. Their density-of-states mass, with all bands and valleys, is 14.6 mₑ. At the edge's own wavevector, the next band of its spin lies 2.18 eV higher. Among the states within 0.1 eV of the edge, that vertical distance falls to about 1.82 eV.", "Holes, whose edge lies at a point near k = (−0.24, 0.23, 0.53): 34.5 mₑ at 16° from the normal to the ac plane, 68 at 16° from a and 190 at 16° from c, with a harmonic mean of 61. Their density-of-states mass, with all bands and valleys, is 17.5 mₑ. At the edge's own wavevector, the next band of its spin lies 0.16 eV lower. Among the states within 0.1 eV of the edge, that vertical distance falls to about 0.03 eV.", "HSE06 puts the valence top at zone-boundary point k = (0, 0, 0.5), so the holes' masses may differ from these.", "The gap of these bands, 1.57 eV, is well under HSE06's, 3.13, but HSE06 can overstate the gaps of such compounds, so either may be the nearer."], "on_the_method": {"known_error": "We have no test on magnets or on bands as narrow as its electrons' and holes', whose masses depend strongly on the functional, and whose real carriers often hop as small polarons."}}, "run_times": {"this_property": ["r²SCAN+rVV10 single point with band energies, 5 runs (68 atoms, 80 k-points, spin-polarised): from 98 s (bands at 1 k-point) to 8.1 min (bands at 320 k-points) on 16 vCPUs (AMD EPYC), summing to 25 min.", "BoltzTraP2, band interpolation and Boltzmann transport (68 atoms, 10 bands, 206 irreducible k-points): 3 s on 4 vCPUs (AMD EPYC).", "Together these used 6.7 vCPU-hours."]}}